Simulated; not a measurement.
{"formula": "Zr2CoCu", "space_group": "P4/mmm", "property": "electric field gradients and quadrupole couplings", "method": {"name": "r²SCAN", "program": "dft", "known_error": "In our tests on 74 crystals, none a known magnet or with a U, 83 quadrupole couplings lay typically 10% from the measured ones, but small ones can be far off, and in four salts with nearly degenerate d orbitals Fe's Mössbauer splittings were mostly 1.6 to 3 times too large."}, "notes": ["The gradients are for atoms at rest. Vzz is the tensor's principal value of largest size. A coupling is the size of eQVzz/h, for the isotope's tabulated quadrupole moment Q (Stone, IAEA, INDC(NDS)-0833, 2021).", "The gradients are those of the magnetic state, whose order, uneven filling of the orbitals or slight distortion can give a site a gradient or an asymmetry that the structure's symmetry forbids. Where it makes a site's atoms differ, the largest is given. An NQR line leaves out the hyperfine field of that order, which would split it.", "The remaining notes are on the crystal's structure and ground state.", "r²SCAN puts the magnetic metals Cr, Fe and Co too low in energy beside many of their compounds, so one that has been made can seem unstable, most of all where that element is among its competing phases.", "r²SCAN can give a metal moments that are too large, or that the real one lacks, and can choose the wrong order."], "caution": "Some of these results are doubtful; see the notes after them.", "values": {"sites": {"Zr": {"Vzz_1e21_V_per_m2": 0.25, "asymmetry": 0.0, "isotope": "91Zr", "quadrupole_coupling_size_MHz": 1.07, "highest_NQR_line_MHz": 0.32}, "Co": {"Vzz_1e21_V_per_m2": -0.5, "asymmetry": 0.0, "isotope": "59Co", "quadrupole_coupling_size_MHz": 5.12, "highest_NQR_line_MHz": 1.1}, "Cu": {"Vzz_1e21_V_per_m2": 0.24, "asymmetry": 0.0, "Vzz_axis": "along c", "isotope": "63Cu", "quadrupole_coupling_size_MHz": 1.29, "highest_NQR_line_MHz": 0.643}}}, "structure": {"cell": {"a": 3.231, "c": 6.504}, "sites": [["Zr", "2g", 0, 0, 0.2454], ["Co", "1c", 0.5, 0.5, 0], ["Cu", "1d", 0.5, 0.5, 0.5]], "relaxed_in": "r²SCAN", "starting_structure": "a calculated one from the Alexandria database"}, "ground_state": {"method": "r²SCAN", "program": "dft", "energy_above_hull_meV_per_atom": 39, "magnetic_order": "ferrimagnetic"}, "notes_on_the_results": {"notes": ["By Löwdin's projections, Cu's d orbitals hold 9.65 electrons, and dxy + dx²−y² − (dxz + dyz)/2 − dz² is 0.00, with z along the axis of Vzz. These counts move charge from anions to cations, so they compare only between sites with like neighbours, and to about 0.03 electron. A positive imbalance makes Vzz more positive, but uneven p orbitals, which aren't counted, often outweigh it.", "At Zr and Co, a coarser mesh of k-points may change the gradient by up to a quarter, or by 0.04 × 10²¹ V/m² where it is small."]}, "run_times": {"this_property": ["r²SCAN single point with electric field gradients, 2 runs (4 atoms, spin-polarised): 47 s (5,776 k-points) and 91 s (14,872 k-points) on 16 vCPUs (Intel Xeon).", "r²SCAN single point (4 atoms, 3,600 k-points, spin-polarised): 2.7 min on 4 vCPUs (Intel Xeon).", "Together these used 48 vCPU-minutes."]}}